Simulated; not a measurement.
{"formula": "GaS", "space_group": "P6_3/mmc", "property": "point defect", "of": {"defect": "Br on S's site"}, "method": {"name": "HSE06 supercell at one k-point, with the atoms held where r²SCAN+rVV10 left them after a search in PBEsol, and corrected for its size", "program": "VASP 6.6.1, with our DFT code for the band gap and the permittivities, and pydefect 0.10.1 for the correction", "known_error": "Twenty donors' levels were 0.13 eV from measured ones on average, but the eight deeper than 0.1 eV were 0.3 off and the worst 1.2."}, "notes": ["Charges from +1 to −1 were calculated, in a supercell of 56 atoms whose images lie 9.5 Å apart. There, at one mean-value k-point, away from Γ, VASP relaxed ten defect structures with PBEsol, and then, with r²SCAN+rVV10, the best at each charge that the defect held. A relaxation stops, often at its first step in the second functional, once it is predicted to gain under 4 meV more in the first or 8 meV in the second, and that gain is counted. One that runs out of steps may have up to 50 meV left. The size correction (after Kumagai and Oba) uses a static permittivity of 5.3 to 9.4 by axis.", "Only the nearest neighbours are listed, so longer bonds may be left out.", "The remaining notes are on the crystal's structure and ground state.", "The gap in r²SCAN+rVV10 is typically 20 to 30% too narrow, by our tests."], "values": {"host_band_gap_eV": 2.33, "stable_charges": [1, 0, -1], "transition_levels": [{"charges": "+1/0", "above_valence_band_eV": 1.76, "below_conduction_band_eV": 0.57}, {"charges": "0/-1", "above_valence_band_eV": 2.05, "below_conduction_band_eV": 0.28}]}, "structure": {"cell": {"a": 3.579, "c": 15.566}, "sites": [["Ga", "4f", "1/3", "2/3", 0.1717], ["S", "4f", "1/3", "2/3", 0.6029]], "relaxed_in": "r²SCAN+rVV10", "starting_structure": "a measured one from the Crystallography Open Database"}, "ground_state": {"method": "r²SCAN+rVV10", "program": "our DFT code", "energy_above_hull_meV_per_atom": 0, "magnetic_order": "none"}, "notes_on_the_results": {"notes": ["VASP then ran HSE06 on three of the defect's structures and on the perfect cell, with the atoms held. Those are the states that were stable in r²SCAN or might become so, and the hybrid hasn't tested any other charge. The valence-band top is the perfect cell's highest level, moved by r²SCAN's step from its k-point to the true top, and the gap of 2.3 eV is HSE06's by our DFT code.", "As the Fermi level rises through the gap, the defect's charge goes from +1 to 0, then −1. (+1/0) lies 1.76 eV above the valence-band top and 0.57 eV below the conduction-band bottom. (0/−1) lies 2.05 eV above the valence-band top and 0.28 eV below the conduction-band bottom.", "Counting from the valence-band top, the study from r²SCAN+rVV10's energies, in the same gap, has (+1/0) at 1.68 eV; (0/−1) at 1.93 eV.", "At a charge of +1, it has 3 Ga at 2.58 Å, where S had 3 Ga at 2.33 Å. At a charge of 0, with one unpaired electron and 33% of the atoms' spin on one Ga, it has 2 Ga at 2.51 to 2.53 Å, where S had 3 Ga at 2.33 Å (of which 1 Ga is now 3.11 Å away). At a charge of −1, it has 2 Ga at 2.48 to 2.51 Å, where S had 3 Ga at 2.33 Å (of which 1 Ga is now 3.57 Å away), and one Ga atom has moved 1.2 Å away from the defect's site."]}, "run_times": {"this_property": ["Our DFT code, r²SCAN single point, 2 runs (8 atoms): 5 s (98 k-points) and 7 s (363 k-points) on 4 vCPUs (AMD EPYC).", "Our DFT code, r²SCAN single point with band energies, 3 runs (8 atoms): from 6 s (98 k-points, bands at 8 k-points) to 8 s (98 k-points, bands at 53 k-points) on 4 vCPUs (AMD EPYC), summing to 21 s.", "Our DFT code, HSE06 single point with band energies (8 atoms, 98 k-points, bands at 2 k-points): 27 s on 16 vCPUs (AMD EPYC).", "Our DFT code, r²SCAN DFPT Γ-point phonons, permittivity and Born charges with their ground state (8 atoms, 128 k-points, further k-points of its own for the field's response): 23 s on 16 vCPUs (AMD EPYC).", "pydefect, finite-size charge corrections, 11 runs: 2 s each on 4 vCPUs (AMD EPYC), summing to 22 s.", "Its runs, timed or not, include those on the perfect crystal, and the semilocal search for the defect's structures."]}}